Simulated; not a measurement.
{"material": "amorphous Ta₀.₉Al₀.₁O₂.₄ on Ge", "family": "amorphous insulators on silicon, germanium and other cubic channels", "design": {"channel": "Ge", "host": "Ta", "guest": "Al", "share": 0.1, "nitrogen": 0}, "what": "band alignment of amorphous Ta₀.₉Al₀.₁O₂.₄ and Ge(001), as the mean of 10 stacks", "method": "A stack is periodic, with two abrupt interfaces on Ge(001), and has no native oxide, interlayer, hydrogen or fixed charge. The insulator has just enough extra anions to take the electrons of the faces' cut bonds. The insulator was melted and quenched between the faces by the learned potential PET-MAD, with every mass set to 25 u, under restraints that keep the channel whole, its back bonds free of anions, the anions apart and the film unpolarised. Then r²SCAN relaxed it for up to about eight steps at one k-point, with the channel's inner planes held, and lined up the two sides by the potentials at their atoms. The insulator's edges are medians over 6 cells of the glass alone, which PET-MAD quenched and r²SCAN relaxed. They are from PBE0 with 1/ε∞ of exact exchange, in one snapshot of PET-MAD's zero-point and 300 K vibrations. The channel's edges are HSE06's at r²SCAN's lattice, with the valence edge raised as spin–orbit coupling raises r²SCAN's. The code is our DFT code, but for the channel's lattice and spin–orbit shift and the glass's ε∞, which are VASP's. The optical permittivity is from r²SCAN in VASP.", "check_against_measurements": {"summary": "This method failed its check, against internal photoemission from one group on 12 channels and photoemission from seven groups on silicon. Between channels, a change in the insulator's conduction edge over the channel's valence edge was 0.68 eV off (root mean square), where 0.5 was allowed and predicting no change gives 0.70. A change of insulator was 0.69 eV off for electrons, against 0.64, and 0.87 for holes, against 0.92. Without silica, both were about twice as far off as predicting no change. Against internal photoemission, the conduction edges of insulators other than silica lay 0.5 eV too low on silicon, on average, and 0.5 eV too high on germanium. Barriers for holes were 0.7 eV too high on average, and Al₂O₃'s and HfO₂'s on silicon 0.9 to 2.3 eV too high. Nine of the alloy channels weren't compared, SiGe among them. The channel's gap, which the barrier for electrons subtracts, is unchecked, as are the density, the permittivity and the bonds.", "properties": {}}, "caveats": ["The potential feels no long-range field, and it sets where the ions near the interface end up, and so the interface's dipole. Melting eight pairs again in r²SCAN moved their mean barriers by up to 0.7 eV, and the standard errors leave that out.", "A stack has a gap if r²SCAN gives it over 0.3 eV at its one k-point. The others are averaged in, and the mean is unsound if they are the majority.", "By our own rule, a cell is partly crystallised if its cations' strongest Bragg peak is over half a perfect crystal's. Glassy ones have 0.15 to 0.4 of it, and some lie between.", "The hybrid's gaps of these glasses can miss those of real films by about 2 eV either way. Silica's is 9.9 eV against a measured 8.9 (Afanas'ev and Stesmans, 2000)."], "percent_of_stacks_with_a_gap": 90.0, "channel_gap_ev": 0.618, "values": {"electron_barrier_ev": 1.615, "hole_barrier_ev": 3.513, "insulator_gap_ev": 5.746, "density_g_cm3": 6.533, "optical_permittivity": 3.785}, "standard_errors_of_sampling": {"electron_barrier_ev": 0.084, "hole_barrier_ev": 0.091, "insulator_gap_ev": 0.072, "density_g_cm3": 0.04, "optical_permittivity": 0.044}, "standard_deviation_between_stacks_ev": 0.23, "with_the_glass_edges_from": {"r2scan": {"electron_barrier_ev": 0.927, "hole_barrier_ev": 2.471}, "hse06": {"electron_barrier_ev": 1.258, "hole_barrier_ev": 3.161}, "dielectric_dependent_pbe0_at_rest": {"electron_barrier_ev": 1.665, "hole_barrier_ev": 3.688}}, "partly_crystallised_but_counted_with_the_rest": {"stacks": "0 of 10", "cells_of_the_glass": "0 of 6"}, "definitions": "The barrier for holes is the channel's valence edge less the insulator's, and that for electrons is the insulator's conduction edge less the channel's. By our own rule, the glass's valence edge passes over one filled level for every 20 anions, which in oxides usually puts it 0.2 to 0.7 eV under the highest, and with nitrogen can put it further. Its conduction edge passes over up to as many empty levels that are spread over fewer than ten atoms.", "run_times": ["r²SCAN and HSE06 on the channel's crystal in our DFT code (8 atoms): 44 s on 16 vCPUs (Intel Xeon).", "melt, quench and vibrations of the glass with PET-MAD, 6 runs (102 atoms): 797 to 1,451 s each on 4 vCPUs (AMD EPYC, Intel Xeon).", "r²SCAN relaxation of the glass in our DFT code, 6 runs (102 atoms): 92 to 294 s each on 16 vCPUs (AMD EPYC).", "levels of the glass in our DFT code, once with HSE06 and twice with dielectric-dependent PBE0, 6 runs (102 atoms): 207 to 438 s each on 16 vCPUs (AMD EPYC, Intel Xeon).", "melt and quench of the insulator on the channel with PET-MAD, 10 runs (226 atoms): 741 to 2,084 s each on 16 vCPUs (AMD EPYC, Intel Xeon).", "r²SCAN relaxation of the stack in our DFT code, 10 runs (226 atoms): 244 to 686 s each on 16 vCPUs (AMD EPYC, Intel Xeon)."]}